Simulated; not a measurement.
{"formula": "Cs2RbPdO2", "space_group": "Pnnm", "property": "orbital make-up of the electronic states", "method": {"name": "r²SCAN+rVV10, with Löwdin's projections of the states", "program": "our DFT code", "known_error": "In our tests on 61 crystals, our DFT code and VASP agreed within 0.05 eV on a centre and 1 point on a share nine times in ten, but another choice of orbitals often changes a share by 10 to 60% of itself, and typically moves a centre by 0.1 eV, or by 0.3 for an early metal's d and 0.7 for a metal's p."}, "notes": ["Our DFT code projects the states on free atoms' orbitals, made orthogonal by Löwdin's method, and our own script averages over energy, so counts and shares are approximate.", "The remaining notes are on the crystal's structure and ground state.", "Without a U, the gap in r²SCAN+rVV10 of a compound with moments on an open d shell can be several times too narrow.", "r²SCAN+rVV10 can choose the wrong magnetic order, or give one to a crystal that really has none."], "structure": {"cell": {"a": 6.235, "b": 11.362, "c": 4.507}, "sites": [["Cs", "4g", 0.3899, 0.2368, 0], ["Rb", "2a", 0, 0, 0], ["Pd", "2c", 0, 0.5, 0], ["O", "4g", 0.2515, 0.6016, 0]], "relaxed_in": "r²SCAN+rVV10", "starting_structure": "a calculated one from the Alexandria database"}, "values": {"filled_shells": null, "shares_of_the_band_edges_percent": null}, "ground_state": {"method": "r²SCAN+rVV10", "program": "our DFT code", "energy_above_hull_meV_per_atom": 77, "magnetic_order": "antiferromagnetic"}, "notes_on_the_results": {"notes": ["A run for this analysis departs from the ground state's: the bands overlap by at least 0.07 eV where they had a gap of 0.26, though this report still divides filled states from empty ones at the valence-band top. So one of the two isn't converged, or they are in different states. For that reason its figures, which follow, don't count as the crystal's values. Filled states per atom, of the shells that this analysis covers, with their centre, and in brackets their mean energies around the 10% and the 90% mark: Cs 5p, 5.9 electrons at −9.55 eV (−10.24 to −8.96); Rb 4p, 6.0 electrons at −12.17 eV (−12.52 to −11.85); Pd 4d, 9.0 electrons at −2.45 eV (−4.50 to −0.62); O 2p, 5.3 electrons at −2.79 eV (−4.79 to −0.72). Energies are from the valence-band top, and states are counted down to −12 eV, or −17 for Cs 5p and Rb 4p. A shell may have gaps between its marks, and a little weight in a distant band can pull either one far out.", "A run for this analysis departs from the ground state's: the bands overlap by at least 0.07 eV where they had a gap of 0.26, though this report still divides filled states from empty ones at the valence-band top. So one of the two isn't converged, or they are in different states. For that reason its figures, which follow, don't count as the crystal's values. States within 0.3 eV of the valence-band top: 48% Pd 4d, 46% O 2p and 7% in other orbitals. The highest filled state itself is 48% O 2p, 46% Pd 4d and 6% in other orbitals. States within 0.3 eV of the conduction-band bottom: 49% O 2p, 46% Pd 4d and 5% in other orbitals. The lowest empty state itself is 47% Pd 4d, 46% O 2p and 7% in other orbitals. The analysis covers only Pd 4d and O 2p, so any other shell, such as the s of Cs, Rb and Pd, counts among the other orbitals, however large its part."]}, "run_times": {"this_property": ["Our DFT code, r²SCAN+rVV10 single point with density of states, 2 runs (24 atoms, 320-point k-mesh for the density of states, spin-polarised): 2.7 min (48 k-points) and 3.8 min (144 k-points) on 16 vCPUs (Intel Xeon)."]}}